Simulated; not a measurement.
{"stack": "Ge on Si(001)", "model": "The clean cell has 240 atoms and is 12.2 × 12.2 Å in the plane. It repeats 17 Å of Ge and 16 Å of Si, with no vacuum. The cell is a coherent (001) superlattice of 17 Å of Ge and 16 Å of Si, with Si's r²SCAN lattice constant in the plane (a = 5.444 Å). The Ge is compressed by 4.1%. It was built from the ideal lattices, and r²SCAN relaxed its atoms and its period.", "method": "Plane-wave PAW DFT, with waves that fade out about a cutoff of 510 eV and end at 561, the one k-point (¼, ¼, ¼) and 0.01 eV of Gaussian smearing. The meta-GGA r²SCAN and the screened hybrid HSE06 each relaxed all the atoms, at a fixed lattice. A layer's band edges are calculated apart, in the same functional on a k-mesh, and lined up by the potential at its inner atoms. They are the bulk material's, and lack a thin layer's confinement, though a monolayer's are those of the lone sheet. A crystal's have r²SCAN's shift from spin–orbit coupling, which nothing else has, and a glass's lie in the tails of its bands. The edges of Ge are its own crystal's, with the stack's lattice, over the whole zone and with r²SCAN's shift from spin–orbit coupling. The edges of Si are its own crystal's, with the stack's lattice, over the whole zone and with r²SCAN's shift from spin–orbit coupling.", "known_errors": "Against 7 measured valence offsets of heterojunctions, HSE06 was 0.12 eV off on average (23% of their size). That missed our marks, but beat predicting no change between like cases. This stack's HSE06 barrier for holes from Ge into Si, as a mean over its interfaces, is 0.19 eV (24%) over the median of 2 laboratories' measurements. G₀W₀'s edges aren't shown to be better than the hybrids'.", "band_offsets": [{"at": "interface 1, the (001) interface of Ge under Si", "from": "Ge", "into": "Si", "barrier for holes, eV": {"HSE06": 0.96, "HISS": 1.03, "TASK": 0.94, "r²SCAN": 0.9}, "barrier for electrons, eV": {"HSE06": -0.28, "HISS": -0.29, "TASK": -0.49, "r²SCAN": -0.32}}, {"at": "interface 2, the (001) interface of Si under Ge", "from": "Ge", "into": "Si", "barrier for holes, eV": {"HSE06": 0.96, "HISS": 1.03, "TASK": 0.94, "r²SCAN": 0.9}, "barrier for electrons, eV": {"HSE06": -0.28, "HISS": -0.29, "TASK": -0.49, "r²SCAN": -0.32}}], "layers": [{"material": "Ge", "heights_angstrom": [0.0, 17.5], "bulk_gap_eV": {"HSE06": 0.45, "HISS": 0.66, "TASK": 0.56, "r²SCAN": 0.18}, "the edges' shifts by G₀W₀ from HSE06, in the bulk crystal, eV": {"valence": -0.54, "conduction": -0.36}, "HSE06's slope of an electron's energy along z, eV/nm, by a fit that is drawn towards zero where the sites scatter": 0.0}, {"material": "Si", "heights_angstrom": [17.5, 33.8], "bulk_gap_eV": {"HSE06": 1.13, "HISS": 1.41, "TASK": 1.0, "r²SCAN": 0.76}, "the edges' shifts by G₀W₀ from HSE06, in the bulk crystal, eV": {"valence": -0.55, "conduction": -0.27}, "HSE06's slope of an electron's energy along z, eV/nm, by a fit that is drawn towards zero where the sites scatter": 0.0}], "this_cell's_own_gap_at_its_k_point_eV": {"HSE06": 0.98, "HISS": 1.19, "TASK": 0.97, "r²SCAN": 0.67}, "structure_in_HSE06": {"lattice_angstrom": [[12.174, 0.0, 0.0], [0.0, 12.174, 0.0], [0.0, 0.0, 33.816]], "symbols": ["Ge", "Ge", "Ge", "Ge", "Ge", "Ge", "Ge", "Ge", "Ge", "Ge", "Ge", "Ge", "Ge", "Ge", "Ge", "Ge", "Ge", "Ge", "Ge", "Ge", "Ge", "Ge", "Ge", "Ge", "Ge", "Ge", "Ge", "Ge", "Ge", "Ge", "Ge", "Ge", "Ge", "Ge", "Ge", "Ge", "Ge", "Ge", "Ge", "Ge", "Ge", "Ge", "Ge", "Ge", "Ge", "Ge", "Ge", "Ge", "Ge", "Ge", "Ge", "Ge", "Ge", "Ge", "Ge", "Ge", "Ge", "Ge", "Ge", "Ge", "Ge", "Ge", "Ge", "Ge", "Ge", "Ge", "Ge", "Ge", "Ge", "Ge", "Ge", "Ge", "Ge", "Ge", "Ge", "Ge", "Ge", "Ge", "Ge", "Ge", "Ge", "Ge", "Ge", "Ge", "Ge", "Ge", "Ge", "Ge", "Ge", "Ge", "Ge", "Ge", "Ge", "Ge", "Ge", "Ge", "Ge", "Ge", "Ge", "Ge", "Ge", "Ge", "Ge", "Ge", "Ge", "Ge", "Ge", "Ge", "Ge", "Ge", "Ge", "Ge", "Ge", "Ge", "Ge", "Ge", "Ge", "Ge", "Ge", "Ge", "Si", "Si", "Si", "Si", "Si", "Si", "Si", "Si", "Si", "Si", "Si", "Si", "Si", "Si", "Si", "Si", "Si", "Si", "Si", "Si", "Si", "Si", "Si", "Si", "Si", "Si", "Si", "Si", "Si", "Si", "Si", "Si", "Si", "Si", "Si", "Si", "Si", "Si", "Si", "Si", "Si", "Si", "Si", "Si", "Si", "Si", "Si", "Si", "Si", "Si", "Si", "Si", "Si", "Si", "Si", "Si", "Si", "Si", "Si", "Si", "Si", "Si", "Si", "Si", "Si", "Si", "Si", "Si", "Si", "Si", "Si", "Si", "Si", "Si", "Si", "Si", "Si", "Si", "Si", "Si", "Si", "Si", "Si", "Si", "Si", "Si", "Si", "Si", "Si", "Si", "Si", "Si", "Si", "Si", "Si", "Si", "Si", "Si", "Si", "Si", "Si", "Si", "Si", "Si", "Si", "Si", "Si", "Si", "Si", "Si", "Si", "Si", "Si", "Si", "Si", "Si", "Si", "Si", "Si", "Si"], "positions_angstrom": [[3.04, 3.04, 0.7], [5.48, 7.91, 0.7], [7.91, 12.78, 0.7], [10.35, 5.48, 0.7], [12.78, 10.35, 0.7], [4.26, -0.61, 0.7], [6.7, 4.26, 0.7], [9.13, 9.13, 0.7], [11.56, 1.83, 0.7], [14.0, 6.7, 0.7], [0.0, 0.0, 2.17], [2.43, 4.87, 2.17], [4.87, 9.74, 2.17], [7.3, 2.44, 2.17], [9.74, 7.3, 2.17], [3.65, 1.22, 2.17], [6.09, 6.09, 2.17], [8.52, 10.96, 2.17], [10.96, 3.65, 2.17], [13.39, 8.52, 2.17], [1.83, 0.61, 3.63], [4.26, 5.48, 3.63], [6.7, 10.35, 3.63], [9.13, 3.04, 3.63], [11.56, 7.91, 3.63], [5.48, 1.83, 3.63], [7.91, 6.7, 3.63], [10.35, 11.57, 3.63], [12.78, 4.26, 3.63], [15.22, 9.13, 3.63], [1.22, 2.44, 5.09], [3.65, 7.3, 5.09], [6.09, 12.17, 5.09], [8.52, 4.87, 5.09], [10.96, 9.74, 5.09], [2.43, -1.22, 5.09], [4.87, 3.65, 5.09], [7.3, 8.52, 5.09], [9.74, 1.22, 5.09], [12.17, 6.09, 5.09], [3.04, 3.04, 6.55], [5.48, 7.91, 6.55], [7.91, 12.78, 6.55], [10.35, 5.48, 6.55], [12.78, 10.35, 6.55], [4.26, -0.61, 6.55], [6.69, 4.26, 6.55], [9.13, 9.13, 6.55], [11.56, 1.83, 6.55], [14.0, 6.7, 6.55], [0.0, 0.0, 8.01], [2.43, 4.87, 8.01], [4.87, 9.74, 8.01], [7.3, 2.44, 8.01], [9.74, 7.31, 8.01], [3.65, 1.22, 8.01], [6.09, 6.09, 8.01], [8.52, 10.96, 8.01], [10.96, 3.65, 8.01], [13.39, 8.52, 8.01], [1.83, 0.61, 9.48], [4.26, 5.48, 9.48], [6.69, 10.35, 9.48], [9.13, 3.04, 9.48], [11.56, 7.91, 9.48], [5.48, 1.83, 9.48], [7.91, 6.7, 9.48], [10.35, 11.57, 9.47], [12.78, 4.26, 9.47], [15.22, 9.13, 9.47], [1.22, 2.44, 10.94], [3.65, 7.31, 10.94], [6.09, 12.17, 10.94], [8.52, 4.87, 10.94], [10.96, 9.74, 10.94], [2.43, -1.22, 10.94], [4.87, 3.65, 10.94], [7.3, 8.52, 10.94], [9.74, 1.22, 10.94], [12.17, 6.09, 10.94], [3.04, 3.04, 12.4], [5.48, 7.91, 12.4], [7.91, 12.78, 12.4], [10.35, 5.48, 12.4], [12.78, 10.35, 12.4], [4.26, -0.61, 12.4], [6.69, 4.26, 12.4], [9.13, 9.13, 12.4], [11.56, 1.83, 12.4], [14.0, 6.7, 12.4], [0.0, 0.0, 13.86], [2.43, 4.87, 13.86], [4.87, 9.74, 13.86], [7.3, 2.44, 13.86], [9.74, 7.31, 13.86], [3.65, 1.22, 13.86], [6.09, 6.09, 13.86], [8.52, 10.96, 13.86], [10.96, 3.65, 13.86], [13.39, 8.52, 13.86], [1.82, 0.61, 15.32], [4.26, 5.48, 15.32], [6.69, 10.35, 15.32], [9.13, 3.04, 15.32], [11.56, 7.91, 15.32], [5.48, 1.83, 15.32], [7.91, 6.7, 15.32], [10.35, 11.57, 15.32], [12.78, 4.26, 15.32], [15.22, 9.13, 15.32], [1.22, 2.44, 16.79], [3.65, 7.31, 16.79], [6.09, 12.17, 16.79], [8.52, 4.87, 16.79], [10.96, 9.74, 16.79], [2.43, -1.22, 16.79], [4.87, 3.65, 16.79], [7.3, 8.52, 16.79], [9.74, 1.22, 16.79], [12.17, 6.09, 16.79], [3.04, 3.04, 18.19], [5.48, 7.91, 18.19], [7.91, 12.78, 18.19], [10.35, 5.48, 18.19], [12.78, 10.35, 18.19], [4.26, -0.61, 18.19], [6.69, 4.26, 18.19], [9.13, 9.13, 18.19], [11.56, 1.83, 18.19], [14.0, 6.7, 18.19], [0.0, 0.0, 19.55], [2.43, 4.87, 19.55], [4.87, 9.74, 19.55], [7.3, 2.44, 19.55], [9.74, 7.3, 19.55], [3.65, 1.22, 19.55], [6.09, 6.09, 19.55], [8.52, 10.96, 19.55], [10.96, 3.65, 19.55], [13.39, 8.52, 19.55], [1.82, 0.61, 20.9], [4.26, 5.48, 20.9], [6.69, 10.35, 20.9], [9.13, 3.04, 20.9], [11.56, 7.91, 20.9], [5.48, 1.83, 20.9], [7.91, 6.7, 20.9], [10.35, 11.57, 20.9], [12.78, 4.26, 20.9], [15.22, 9.13, 20.9], [1.22, 2.43, 22.26], [3.65, 7.3, 22.26], [6.09, 12.17, 22.26], [8.52, 4.87, 22.26], [10.96, 9.74, 22.26], [2.43, -1.22, 22.26], [4.87, 3.65, 22.26], [7.3, 8.52, 22.26], [9.74, 1.22, 22.26], [12.17, 6.09, 22.26], [3.04, 3.04, 23.62], [5.48, 7.91, 23.62], [7.91, 12.78, 23.62], [10.35, 5.48, 23.62], [12.78, 10.35, 23.62], [4.26, -0.61, 23.62], [6.69, 4.26, 23.62], [9.13, 9.13, 23.62], [11.56, 1.83, 23.62], [14.0, 6.7, 23.62], [0.0, 0.0, 24.97], [2.43, 4.87, 24.97], [4.87, 9.74, 24.97], [7.3, 2.43, 24.97], [9.74, 7.3, 24.97], [3.65, 1.22, 24.97], [6.09, 6.09, 24.97], [8.52, 10.96, 24.97], [10.96, 3.65, 24.97], [13.39, 8.52, 24.97], [1.83, 0.61, 26.33], [4.26, 5.48, 26.33], [6.69, 10.35, 26.33], [9.13, 3.04, 26.33], [11.56, 7.91, 26.33], [5.48, 1.83, 26.33], [7.91, 6.7, 26.33], [10.35, 11.57, 26.33], [12.78, 4.26, 26.33], [15.22, 9.13, 26.33], [1.22, 2.43, 27.69], [3.65, 7.3, 27.69], [6.09, 12.17, 27.69], [8.52, 4.87, 27.69], [10.96, 9.74, 27.69], [2.43, -1.22, 27.69], [4.87, 3.65, 27.69], [7.3, 8.52, 27.69], [9.74, 1.22, 27.69], [12.17, 6.09, 27.69], [3.04, 3.04, 29.04], [5.48, 7.91, 29.04], [7.91, 12.78, 29.04], [10.35, 5.48, 29.04], [12.78, 10.35, 29.04], [4.26, -0.61, 29.04], [6.69, 4.26, 29.04], [9.13, 9.13, 29.04], [11.56, 1.83, 29.04], [14.0, 6.7, 29.04], [0.0, 0.0, 30.4], [2.43, 4.87, 30.4], [4.87, 9.74, 30.4], [7.3, 2.43, 30.4], [9.74, 7.3, 30.4], [3.65, 1.22, 30.4], [6.09, 6.09, 30.4], [8.52, 10.96, 30.4], [10.96, 3.65, 30.4], [13.39, 8.52, 30.4], [1.83, 0.61, 31.76], [4.26, 5.48, 31.76], [6.7, 10.35, 31.76], [9.13, 3.04, 31.76], [11.56, 7.91, 31.76], [5.48, 1.83, 31.76], [7.91, 6.7, 31.76], [10.35, 11.57, 31.76], [12.78, 4.26, 31.76], [15.22, 9.13, 31.76], [1.22, 2.44, 33.11], [3.65, 7.3, 33.11], [6.09, 12.17, 33.11], [8.52, 4.87, 33.11], [10.96, 9.74, 33.11], [2.43, -1.22, 33.11], [4.87, 3.65, 33.11], [7.3, 8.52, 33.11], [9.74, 1.22, 33.11], [12.17, 6.09, 33.11]]}, "run_times": ["r²SCAN relaxation (240 atoms): 79 s on 16 vCPUs (AMD EPYC).", "r²SCAN single point with a search for lower states in the DFT code (240 atoms): 116 s on 32 vCPUs (AMD EPYC).", "HSE06 relaxation (240 atoms): 18 s on one H200.", "HSE06 single point with a search for lower states in the DFT code (240 atoms): 51 s on one H200.", "HISS single point with a search for lower states in the DFT code (240 atoms): 83 s on one H200.", "TASK single point with a search for lower states in the DFT code (240 atoms): 118 s on 32 vCPUs (AMD EPYC)."]}